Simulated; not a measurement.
{"formula": "Na3Au(S2O3)2·2H2O", "space_group": "P2_1/c", "property": "Bader charges", "method": {"name": "r²SCAN, with Bader's analysis of the density", "program": "our DFT code", "known_error": "In our tests on over 100 crystals, our DFT code's and VASP's mean charges of an element differed by 0.01 e in the median, and by about 0.3 e at most, in perchlorates, where our DFT code's match a calculation with all the electrons."}, "notes": ["Sites are numbered by element in the order of the structure's list, and are given only where an element's atoms differ by 0.05 e or more.", "A Bader charge is not an oxidation state: in a salt it's usually smaller, and in an alloy it also counts how the atoms share the space.", "Our own script averages the atoms' charges, and gives any maximum of the density on a bond between two like atoms of a non-metal or metalloid to those atoms.", "The values leave out spin–orbit coupling.", "The remaining notes are on the crystal's structure and ground state.", "In our tests on compounds of Rh, Ir, Pd, Pt or Au with oxygen or a halogen, the gap in r²SCAN was typically 30 to 50% narrower than HSE06's, which may itself be too wide.", "With spin–orbit coupling a gap in r²SCAN is usually too narrow, so it needn't be nearer the real one than the gap without."], "caution": "The crystal's structure or ground state is in some doubt; see the notes after the results.", "structure": {"cell": {"a": 5.43, "b": 11.355, "c": 18.143, "beta": 97.93}, "sites": [["Na", "4e", 0.1495, 0.1748, 0.2829], ["Na", "4e", 0.1832, 0.5891, 0.8752], ["Na", "4e", 0.2567, 0.6045, 0.0886], ["Au", "4e", 0.3512, 0.066, 0.9281], ["H", "4e", 0.0229, 0.1923, 0.1277], ["H", "4e", 0.123, 0.6724, 0.6297], ["H", "4e", 0.2211, 0.6691, 0.341], ["H", "4e", 0.3168, 0.7038, 0.6975], ["S", "4e", 0.1457, 0.1732, 0.0067], ["S", "4e", 0.2797, 0.1569, 0.4992], ["S", "4e", 0.3766, 0.0345, 0.741], ["S", "4e", 0.4691, 0.0393, 0.158], ["O", "4e", 0.0748, 0.7202, 0.3349], ["O", "4e", 0.1159, -0.0003, 0.7213], ["O", "4e", 0.1557, 0.0915, 0.5533], ["O", "4e", 0.1785, 0.7362, 0.6633], ["O", "4e", 0.2017, 0.1152, 0.4225], ["O", "4e", 0.4056, 0.163, 0.7462], ["O", "4e", 0.4485, 0.6539, 0.983], ["O", "4e", 0.4677, 0.0177, 0.3113]], "relaxed_in": "r²SCAN", "starting_structure": "a calculated one from the Materials Project"}, "values": {"mean_charges_e": {"Na": 0.9, "Au": 0.12, "H": 0.6, "S": 1.45, "O": -1.38}, "charges_of_unlike_sites_e": {"S1": -0.33, "S2": 3.24, "S3": 3.23, "S4": -0.34, "O1": -1.24, "O2": -1.42, "O3": -1.43, "O4": -1.26, "O5": -1.43, "O6": -1.41, "O7": -1.42, "O8": -1.43}, "mean_basin_volumes_Å3": {"Na": 8.8, "Au": 32.0, "H": 2.3, "S": 16.6, "O": 17.9}}, "ground_state": {"method": "r²SCAN", "program": "our DFT code", "energy_above_hull_meV_per_atom": 49, "magnetic_order": "none"}, "notes_on_the_results": {"notes": ["The remaining notes are on the crystal's structure and ground state.", "The ground state's band edges weren't searched for again with spin–orbit coupling, so its gap with that may be too wide."]}, "run_times": {"this_property": ["Our DFT code, r²SCAN single point with Bader charges (80 atoms, 42 k-points): 99 s on 16 vCPUs (AMD EPYC)."]}}